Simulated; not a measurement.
{"formula": "BaAu2P4", "space_group": "Fddd", "property": "point defect", "of": {"defect": "Au vacancy"}, "method": {"name": "HSE06 supercell at one k-point, with the atoms held where r²SCAN left them after a search in PBEsol, and corrected for its size", "program": "VASP 6.6.1, with our DFT code for the band gap and the permittivities, and pydefect 0.10.1 for the correction", "known_error": "This sort of defect wasn't checked systematically, but donors' levels deeper than 0.1 eV were 0.3 eV from measured ones on average, and anion vacancies' 0.5 eV."}, "notes": ["Charges from +3 to −1 were calculated, in a supercell of 56 atoms whose images lie 11.1 Å apart. There, at one mean-value k-point, away from Γ, VASP relaxed 15 defect structures with PBEsol, and then, with r²SCAN, the best at each charge that the defect held. A relaxation stops, often at its first step in the second functional, once it is predicted to gain under 4 meV more in the first or 8 meV in the second, and that gain is counted. One that runs out of steps may have up to 50 meV left. The size correction (after Kumagai and Oba) uses a static permittivity of 14 to 24 by axis.", "A shallow level's depth isn't the hybrid's own, since the model takes its mass and permittivity from the study in r²SCAN."], "caution": "The crystal's structure or ground state is in some doubt; see the notes after the results.", "values": {"host_band_gap_eV": 0.69, "stable_charges": [0, -1], "transition_levels": [{"charges": "0/-1", "above_valence_band_eV": 0.0, "below_conduction_band_eV": 0.69, "kind": "shallow acceptor"}]}, "structure": {"origin_choice": 2, "cell": {"a": 6.456, "b": 9.061, "c": 22.313}, "sites": [["Ba", "8a", 0.125, 0.125, 0.125], ["Au", "16g", 0.125, 0.125, 0.2892], ["P", "32h", 0.0638, 0.0116, 0.546]], "relaxed_in": "r²SCAN", "starting_structure": "a measured one from the Crystallography Open Database"}, "ground_state": {"method": "r²SCAN", "program": "our DFT code", "energy_above_hull_meV_per_atom": 0, "magnetic_order": "none"}, "notes_on_the_results": {"notes": ["VASP then ran HSE06 on three of the defect's structures and on the perfect cell, with the atoms held. Those are the states that were stable in r²SCAN or might become so, and the hybrid hasn't tested any other charge. The valence-band top is the perfect cell's highest level, moved by r²SCAN's step from its k-point to the true top, and the gap of 0.7 eV is HSE06's by our DFT code. These values leave out spin–orbit coupling, which widens the ground state's gap by 0.05 eV.", "As the Fermi level rises through the gap, the defect's charge goes from 0 to −1. (0/−1) is shallow: no deeper state of its hole was found, and a hydrogen-like model with a calculated band mass of 0.26 free-electron masses binds it by under 0.01 eV. No positive state was found to be stable in the gap (though the crossing (+1/−1) lies only 0.18 eV inside the valence band).", "Counting from the valence-band top, the study from r²SCAN's energies, in the same gap, has (0/−1) at 0.08 eV.", "At a charge of −1, its 2 nearest P (at first 2.36 Å away) move about 0.1 Å inwards.", "The remaining notes are on the crystal's structure and ground state.", "In r²SCAN, a gap as narrow as this crystal's is often half the real one, or less."]}, "run_times": {"this_property": ["Our DFT code, r²SCAN single point (14 atoms, 32 k-points): 8 s on 4 vCPUs (AMD EPYC).", "Our DFT code, HSE06 single point with band energies (14 atoms, 63 k-points, bands at 5 k-points): 3.9 min on 16 vCPUs (AMD EPYC).", "Our DFT code, r²SCAN single point with band energies (14 atoms, 72 k-points, bands at 4 k-points): 14 s on 4 vCPUs (AMD EPYC).", "Our DFT code, r²SCAN DFPT Γ-point phonons, permittivity and Born charges with their ground state (14 atoms, 96 k-points, 280-point k-mesh for the density and further k-points of its own for the field's response): 2.0 min on 16 vCPUs (AMD EPYC).", "Our DFT code, r²SCAN DFPT Γ-point phonons with their ground state (14 atoms, 297 k-points): 1.8 min on 16 vCPUs (AMD EPYC).", "pydefect, finite-size charge corrections, 16 runs: 2 to 3 s each on 4 vCPUs (AMD EPYC), summing to 38 s.", "Its runs, timed or not, include those on the perfect crystal, and the semilocal search for the defect's structures."]}}